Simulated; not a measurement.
{"formula": "Ni3TeO6", "space_group": "R3", "property": "surface energy and band edges", "of": {"face": "(2 -1 -1 3)", "terminations": ["Ni, with 2 O at 0.77 Å beneath it as cut", "Te, with O at 0.70 Å beneath it as cut"]}, "method": {"name": "r²SCAN+U (U = 2.4 eV on Ni) on a slab", "program": "dft"}, "notes": ["The cut breaks 15.0 Ni–O (2.02 to 2.17 Å) and 6.4 Te–O (1.92 to 1.96 Å) bonds per nm², for the two new faces together.", "The slab's two sides differ, so its energy and stress are their means, and any pair of numbers is in the order of the terminations.", "With a U, the d or f electrons at a face may have several states, and no other was sought.", "The slab is bare and stoichiometric. A learned potential (PET-OMat) chose its cut.", "The values leave out spin–orbit coupling.", "The remaining notes are on the crystal's structure and ground state.", "In our tests on oxides of divalent Mn or Ni, the gap in r²SCAN with a U was mostly too narrow, by up to 1.8 eV.", "r²SCAN+U can choose the wrong magnetic order, or give one to a crystal that really has none."], "caution": "Some of these results are doubtful; see the notes after them.", "values": {"mean_surface_energy_J_per_m2": null, "ionisation_energy_eV": null, "electron_affinity_eV": null}, "structure": {"cell": {"a": 5.117, "c": 13.805}, "sites": [["Ni", "3a", 0, 0, 0], ["Ni", "3a", 0, 0, 0.2026], ["Ni", "3a", 0, 0, 0.4933], ["Te", "3a", 0, 0, 0.694], ["O", "9b", 0.0309, 0.6916, 0.7641], ["O", "9b", 0.0406, 0.3706, 0.2694]], "relaxed_in": "r²SCAN+U (U = 2.4 eV on Ni)", "starting_structure": "a measured one from the Crystallography Open Database", "slab": {"atoms": 160, "thickness_A": 17.9, "surface_cell": {"a": 8.86, "b": 10.94, "gamma": 105.7}}}, "ground_state": {"method": "r²SCAN+U", "program": "dft", "energy_above_hull_meV_per_atom": 0, "magnetic_order": "antiferromagnetic"}, "notes_on_the_results": {"notes": ["As cut, the slab has an electric field inside, from a polar cut or from charge that passes between its sides, and it wasn't relaxed. Another termination of this face needn't have one. Such a field tilts a slab's levels, and makes its energy depend on its thickness. So its figures are unreliable, and none is given as a value."], "on_the_method": {"known_error": "None applies, since it gives no value."}}, "run_times": {"this_property": ["The learned potential PET-OMat, first guess at the structure, which DFT may not use (20 atoms): 11 s on 4 vCPUs (AMD EPYC).", "The learned potential PET-OMat, screening and relaxations of candidate slabs, 7 runs: from 8 s (at most 96 atoms) to 3.6 min (at most 188 atoms, 7 faces) on 16 vCPUs (AMD EPYC), summing to 13 min.", "r²SCAN+U single point, 10 runs (spin-polarised): from 20 s (60 atoms, 16 k-points, cell with vacuum) to 9.8 min (120 atoms, 44 k-points, cell with vacuum) on 16 vCPUs, summing to 35 min.", "r²SCAN+U single point, 3 runs (20 atoms, spin-polarised): from 45 s (48 k-points) to 58 s (56 k-points) on 4 vCPUs (Intel Xeon), summing to 2.6 min.", "r²SCAN+U single point (180 atoms, 33 k-points, spin-polarised, cell with vacuum): 25 min on 32 vCPUs (Intel Xeon).", "r²SCAN+U single point with band energies (20 atoms, 32 k-points, bands at 1 k-point, spin-polarised): 17 s on 4 vCPUs (Intel Xeon).", "HSE06 single point with band energies (20 atoms, 32 k-points, bands at 1 k-point, spin-polarised): 90 s on 16 vCPUs (AMD EPYC).", "Together these used 27 vCPU-hours.", "These runs were for 4 cuts of its faces together."]}}